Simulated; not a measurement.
{"formula": "Fe2Ni9Pd", "space_group": "P4/mmm", "property": "electric field gradients and quadrupole couplings", "method": {"name": "r²SCAN", "program": "our DFT code", "known_error": "In our tests on 74 crystals, none a known magnet or with a U, 83 quadrupole couplings lay typically 10% from the measured ones, but small ones can be far off, and in four salts with nearly degenerate d orbitals Fe's Mössbauer splittings were mostly 1.6 to 3 times too large."}, "notes": ["The gradients are for atoms at rest. Vzz is the tensor's principal value of largest size. A coupling is the size of eQVzz/h, for the isotope's tabulated quadrupole moment Q (Stone, IAEA, INDC(NDS)-0833, 2021). A site's number counts its element's sites in the structure's order.", "The gradient at Pd is what is left of large parts that cancel. In our repeats of gradients over 0.3 × 10²¹ V/m² that passed our other checks, our DFT code's and VASP's sizes differed by over a quarter at 3 of 36 sites of Pd and 12 of 55 of Pt.", "The gradient at Ni1, Ni2, Ni3 and Ni4 is less sure than the known error says. In our repeats of gradients over 0.3 × 10²¹ V/m² that passed our other checks, our DFT code's and VASP's sizes differed by over a quarter at 17 of 48 sites of Ni and 12 of 44 of Ir, against 4% of all others.", "The gradients are those of the magnetic state, whose order, uneven filling of the orbitals or slight distortion can give a site a gradient or an asymmetry that the structure's symmetry forbids. Where it makes a site's atoms differ, the largest is given. An NQR line leaves out the hyperfine field of that order, which would split it.", "The remaining notes are on the crystal's structure and ground state.", "r²SCAN puts the magnetic metals Cr, Fe and Co too low in energy beside many of their compounds, so one that has been made can seem unstable, most of all where that element is among its competing phases.", "r²SCAN can give a metal moments that are too large, or that the real one lacks, and can choose the wrong order."], "caution": "Some of these results are doubtful; see the notes after them.", "structure": {"cell": {"a": 3.551, "c": 10.592}, "sites": [["Fe", "2g", 0, 0, 0.335], ["Ni", "1c", 0.5, 0.5, 0], ["Ni", "2e", 0, 0.5, 0.5], ["Ni", "2h", 0.5, 0.5, 0.3369], ["Ni", "4i", 0, 0.5, 0.1752], ["Pd", "1a", 0, 0, 0]], "relaxed_in": "r²SCAN", "starting_structure": "a calculated one from the Alexandria database"}, "values": {"sites": {"Fe": {"Vzz_1e21_V_per_m2": -0.78, "asymmetry": 0.0}, "Ni1": {"Vzz_1e21_V_per_m2": 1.73, "asymmetry": 0.0, "Vzz_axis": "along c", "isotope": "61Ni", "quadrupole_coupling_size_MHz": 6.78, "highest_NQR_line_MHz": 3.39}, "Ni2": {"Vzz_1e21_V_per_m2": 1.43, "asymmetry": 0.62, "Vzz_axis": "at right angles to c", "isotope": "61Ni", "quadrupole_coupling_size_MHz": 5.61, "highest_NQR_line_MHz": 2.98}, "Ni3": {"Vzz_1e21_V_per_m2": 1.14, "asymmetry": 0.0, "Vzz_axis": "along c", "isotope": "61Ni", "quadrupole_coupling_size_MHz": 4.48, "highest_NQR_line_MHz": 2.24}, "Ni4": {"Vzz_1e21_V_per_m2": 1.97, "asymmetry": 0.1, "Vzz_axis": "at right angles to c", "isotope": "61Ni", "quadrupole_coupling_size_MHz": 7.7, "highest_NQR_line_MHz": 3.86}, "Pd": {"Vzz_1e21_V_per_m2": -0.93, "asymmetry": 0.0, "isotope": "105Pd", "quadrupole_coupling_size_MHz": 14.9, "highest_NQR_line_MHz": 4.47}}}, "ground_state": {"method": "r²SCAN", "program": "our DFT code", "energy_above_hull_meV_per_atom": 24, "magnetic_order": "ferromagnetic"}, "notes_on_the_results": {"notes": ["By Löwdin's projections, Ni1's d orbitals hold 8.79 electrons, and dxy + dx²−y² − (dxz + dyz)/2 − dz² is −0.01, with z along the axis of Vzz; Ni2's d orbitals hold 8.81 electrons, and dxy + dx²−y² − (dxz + dyz)/2 − dz² is +0.05, with z along the axis of Vzz; Ni4's d orbitals hold 8.80 electrons, and dxy + dx²−y² − (dxz + dyz)/2 − dz² is +0.04, with z along the axis of Vzz. These counts move charge from anions to cations, so they compare only between sites with like neighbours, and to about 0.03 electron. A positive imbalance makes Vzz more positive, but uneven p orbitals, which aren't counted, often outweigh it.", "At Fe and Pd, a coarser mesh of k-points may change the gradient by up to a quarter, or by 0.04 × 10²¹ V/m² where it is small."]}, "run_times": {"this_property": ["Our DFT code, r²SCAN single point with electric field gradients, 2 runs (12 atoms, spin-polarised): 30 s (726 k-points) and 34 s (1,352 k-points) on 16 vCPUs (AMD EPYC).", "Our DFT code, r²SCAN single point (12 atoms, 726 k-points, spin-polarised): 48 s on 16 vCPUs (AMD EPYC).", "Together these used 30 vCPU-minutes."]}}